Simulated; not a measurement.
{"formula": "MgMnB4", "space_group": "Pbam", "property": "relaxed structure and formation energy", "method": {"name": "r²SCAN", "program": "dft", "known_error": "On magnetic metals in our tests, it missed measured formation enthalpies by 0.08 eV per atom and volumes by 2% on average. Its competing phases and elements may have used any of our builds. Put on one zero, their energies agreed within 0.13 meV per atom in nine of ten, but about one magnetic run in fifty ended in another state."}, "notes": ["A learned potential took the relaxation's first steps, and DFT finished it. No distortion of lower symmetry was looked for, except any that an order of spins or orbitals brings, so the crystal may be unstable against one.", "The hull is built from a list of measured and predicted phases of these elements, in the same method. Most of those were relaxed by a learned potential and then loosely by DFT, which in a few left the potential's cell as it was.", "In our tests the cohesive energies of 22 transition metals missed by 0.4 eV per atom on average, and a compound carries its elements' errors in proportion.", "A label such as B1 counts that element's sites, in the structure's order.", "Our list of phases has no other structure of this formula, so none was compared.", "r²SCAN can give a metal moments that are too large, or that the real one lacks, and can choose the wrong order."], "caution": "Some of these results are doubtful; see the notes after them.", "values": {"formation_energy_eV_per_atom": -0.295, "energy_above_hull_meV_per_atom": 0, "cohesive_energy_eV_per_atom": 5.25, "band_gap_eV": 0.0, "states_at_fermi_level_per_eV_per_atom": 0.11, "unenhanced_sommerfeld_coefficient_mJ_per_K2_per_mol_of_atoms": 0.25, "density_g_per_cm3": 3.9, "volume_Å3_per_atom": 8.69, "magnetic_order": "antiferromagnetic", "kind_of_order_is_decided_in_this_method": true, "net_moment_μB_per_formula_unit": 0.0, "dimensions_of_bonding": 3, "is_polar": false, "nearest_neighbours_Å": {"B–B": 1.7, "Mn–B": 2.15, "Mg–B": 2.48}, "neighbours": {"Mg": "14 B at 2.48 to 2.66 Å", "Mn": "10 B at 2.15 to 2.21 Å and 1 Mn at 2.47 Å", "B1": "3 B (1 at 1.72, 1 at 1.74 and 1 at 1.81 Å), 2 Mn at 2.20 Å and 4 Mg (2 at 2.50 and 2 at 2.66 Å)", "B2": "3 B (1 at 1.71, 1 at 1.72 and 1 at 1.74 Å), 4 Mn (2 at 2.20 and 2 at 2.21 Å) and 2 Mg at 2.48 Å", "B3": "3 B (1 at 1.70, 1 at 1.71 and 1 at 1.79 Å), 2 Mn at 2.19 Å and 4 Mg (2 at 2.58 and 2 at 2.59 Å)", "B4": "3 B (1 at 1.74, 1 at 1.79 and 1 at 1.81 Å), 2 Mn at 2.15 Å and 4 Mg (2 at 2.55 and 2 at 2.61 Å)"}, "shortest_distances_of_other_pairs_Å": {"Mg–Mn": 2.94, "Mg–Mg": 3.2}, "lowest_mixture_of_other_formulas": [{"formula": "Mg2MnB6", "space_group": "Pbam", "share_of_atoms": 0.667, "formation_energy_eV_per_atom": -0.269, "structure_is_from": "OQMD"}, {"formula": "MnB", "space_group": "Pnma", "share_of_atoms": 0.185, "formation_energy_eV_per_atom": -0.468, "structure_is_from": "the Materials Project"}, {"formula": "MgB7", "space_group": "Imma", "share_of_atoms": 0.148, "formation_energy_eV_per_atom": -0.16, "structure_is_from": "the Materials Project"}], "energy_above_that_mixture_meV_per_atom": -5}, "structure": {"cell": {"a": 5.82, "b": 11.186, "c": 3.203}, "sites": [["Mg", "4g", 0.1241, 0.1513, 0], ["Mn", "4g", 0.133, 0.4138, 0], ["B", "4h", 0.021, 0.6946, 0.5], ["B", "4h", 0.1156, 0.5493, 0.5], ["B", "4h", 0.1338, 0.9697, 0.5], ["B", "4h", 0.21, 0.8147, 0.5]], "relaxed_in": "r²SCAN", "before_relaxation": {"source": "a calculated one from the Open Quantum Materials Database", "space_group": "Pbam", "cell": {"a": 5.786, "b": 11.12, "c": 3.21}, "sites": [["Mg", "4g", 0.1223, 0.152, 0], ["Mn", "4g", 0.1258, 0.4193, 0], ["B", "4h", 0.0184, 0.6955, 0.5], ["B", "4h", 0.1155, 0.5498, 0.5], ["B", "4h", 0.1335, 0.9686, 0.5], ["B", "4h", 0.211, 0.8154, 0.5]]}}, "notes_on_the_results": {"notes": ["The states at the Fermi level are averaged over about 0.1 eV. Its bands overlap so little that this average may be what gives it most of them, so they and the Sommerfeld coefficient are only rough.", "The formation energy is relative to hcp Mg, antiferromagnetic δ-Mn (lower in r²SCAN than its usual form) and α-rhombohedral B.", "The relaxed crystal is itself among the listed phases, one from OQMD.", "It has no gap, as the valence and conduction bands overlap, by at least 0.11 eV."]}, "run_times": {"relaxation_and_ground_state": ["The learned potential PET-OMat, first guess at the structure, which DFT may not use (24 atoms): 9 s on 4 vCPUs (AMD EPYC).", "r²SCAN single point, 2 runs (24 atoms): 13 s (144 k-points, light settings) and 15 s (40 k-points, spin-polarised) on 4 vCPUs (AMD EPYC).", "r²SCAN single point, 24 runs (spin-polarised): from 8 s (24 atoms, 162 k-points, light settings) to 36 s (24 atoms, 396 k-points) on 16 vCPUs (AMD EPYC), summing to 7.0 min.", "r²SCAN relaxation, 8 runs: from 16 s (24 atoms, 180 k-points, 7 steps) to 68 s (48 atoms, 96 k-points, spin-polarised, 6 steps) on 16 vCPUs (AMD EPYC), summing to 4.1 min.", "r²SCAN single point with band energies, 3 runs (24 atoms, 396 k-points, spin-polarised): from 24 s (bands at 14 k-points) to 48 s (bands at 203 k-points) on 16 vCPUs (AMD EPYC), summing to 2.0 min.", "Together these used 3.5 vCPU-hours."]}}